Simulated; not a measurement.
{"formula": "KBr2F11", "space_group": "I4/mcm", "property": "refractive index and optical absorption", "method": {"name": "r²SCAN by independent particles, moved to HSE06's gap, without excitons, local fields, phonons or spin–orbit coupling", "program": "dft", "known_error": "In our tests on 54 crystals with direct gaps over 1.2 eV, it missed the refractive index measured below the gap by 3% on average, while Abbe numbers were about a quarter too high, and absorption near the edge was often only half the measured."}, "notes": ["The onsets rest on HSE06's gap, which is too narrow in such halides, and leave out excitons, which lower a real edge and so take back part of that error. In our tests on five, that gap lay from 1.5 eV under the measured edge of absorption to 0.3 above it.", "Coordinates of k are in the reciprocal axes of the conventional cell.", "The remaining notes are on the crystal's structure and ground state.", "The gap of a halide in r²SCAN is typically 25 to 35% too narrow, by our tests."], "caution": "Some of these results are doubtful; see the notes after them.", "structure": {"cell": {"a": 9.53, "c": 10.831}, "sites": [["K", "4a", 0, 0, 0.25], ["Br", "8h", 0.1621, 0.6621, 0], ["F", "4d", 0, 0.5, 0], ["F", "8h", 0.2917, 0.7917, 0], ["F", "32m", 0.0747, 0.2323, 0.3801]], "relaxed_in": "r²SCAN", "starting_structure": "a calculated one from the Alexandria database"}, "values": {"refractive_index_at_long_wavelengths": 1.64, "electronic_permittivity": 2.68, "refractive_index_at_589_nm": 1.68, "refractive_index_at_589_nm_by_polarisation": {"across c": 1.7, "along c": 1.65}, "birefringence_at_long_wavelengths": 0.036, "birefringence_at_589_nm": 0.056, "abbe_number": 19, "onset_of_direct_absorption_at_1_per_μm_eV": 4.47, "onset_above_band_gap_eV": 0.01, "onset_of_direct_absorption_at_10_per_μm_eV": 4.49, "direct_absorption_at_589_nm_per_μm": 0, "efficiency_of_an_ideal_solar_cell_0.5_μm_thick_by_direct_absorption_percent": 0.0}, "ground_state": {"method": "r²SCAN", "program": "dft", "energy_above_hull_meV_per_atom": 11, "magnetic_order": "none"}, "notes_on_the_results": {"notes": ["Every transition is moved up by 0.92 eV, which makes the least direct gap 4.47 eV, as in HSE06. That is also its band gap, to within 0.02 eV.", "The transition across r²SCAN's least direct gap, at the zone-boundary point k = (0, 0, 1), is allowed: its Kane energy 2|p|²/m is 1.51 eV, as a mean over polarisations (2.3 across c and 0.00 along c). That is summed over the 2 transitions within about 0.03 eV of the lowest.", "Some polarisation reaches 1 per μm at 4.47 eV, but from 4.98 to 5.44 eV none does, and only at 5.54 eV do they all. By axis, it is first reached at 4.47 eV across c and 5.54 eV along c. In between, the strongest absorption falls back to 0.00 per μm, at 4.98 eV.", "Up to 11 eV, the mean ε₂, smoothed by 0.1 eV, has 6 peaks, of which the lowest in energy and the most prominent are 6.3 at 4.7 eV, 4.3 at 5.7 eV, 5.7 at 7.0 eV and 8.0 at 9.5 eV.", "A weaker band lies below the main absorption, and the onset at 1 per μm may be either's."]}, "run_times": {"this_property": ["HSE06 single point with band energies (28 atoms, 16 k-points, bands at 3 k-points): 44 s on 16 vCPUs (Intel Xeon).", "r²SCAN single point with independent-particle optics (28 atoms, 45 k-points, 198 bands, k·p interpolation between the k-points): 2.6 min on 4 vCPUs (Intel Xeon).", "r²SCAN single point with independent-particle optics (28 atoms, 45 k-points, 1 k-point for the optics, 54 empty bands): 65 s on 4 vCPUs (Intel Xeon).", "Together these used 26 vCPU-minutes."]}}